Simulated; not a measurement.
{"formula": "FeRh2Se4", "space_group": "C2/m", "property": "Bader charges", "method": {"name": "r²SCAN, with Bader's analysis of the density", "program": "our DFT code", "known_error": "In our tests on over 100 crystals, our DFT code's and VASP's mean charges of an element differed by 0.01 e in the median, and by about 0.3 e at most, in perchlorates, where our DFT code's match a calculation with all the electrons."}, "notes": ["Sites are numbered by element in the order of the structure's list, and are given only where an element's atoms differ by 0.05 e or more.", "A Bader charge is not an oxidation state: in a salt it's usually smaller, and in an alloy it also counts how the atoms share the space.", "Our own script averages the atoms' charges, and gives any maximum of the density on a bond between two like atoms of a non-metal or metalloid to those atoms.", "The remaining notes are on the crystal's structure and ground state.", "A non-collinear magnetic order, of which none was calculated, may be lower.", "r²SCAN's large moments can open a gap in a chalcogenide or pnictide of Fe, Co or Ni that is really a metal, as FeSe is, though a real gap may also be over twice as wide.", "r²SCAN can choose the wrong magnetic order, or give one to a crystal that really has none."], "values": {"mean_charges_e": {"Fe": 0.98, "Rh": 0.31, "Se": -0.4}, "charges_of_unlike_sites_e": {"Se1": -0.29, "Se2": -0.51}, "mean_basin_volumes_Å3": {"Fe": 11.3, "Rh": 15.5, "Se": 22.9}}, "structure": {"cell": {"a": 12.927, "b": 3.718, "c": 6.472, "beta": 120.74}, "sites": [["Fe", "2a", 0, 0, 0], ["Rh", "4i", 0.2559, 0, 0.2649], ["Se", "4i", 0.1329, 0, 0.4599], ["Se", "4i", 0.3676, 0, 0.0354]], "relaxed_in": "r²SCAN", "starting_structure": "a calculated one from the Materials Project"}, "ground_state": {"method": "r²SCAN", "program": "our DFT code", "energy_above_hull_meV_per_atom": 41, "magnetic_order": "antiferromagnetic"}, "run_times": {"this_property": ["Our DFT code, r²SCAN single point with Bader charges (14 atoms, 150 k-points, spin-polarised): 19 s on 16 vCPUs (AMD EPYC)."]}}